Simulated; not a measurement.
{"formula": "CaAg2GeS4", "space_group": "I-42m", "property": "band gap", "method": {"name": "HSE06, without phonons or spin–orbit coupling, but for the values that name the coupling", "program": "dft", "known_error": "In our tests on 80 compounds of Cu or Ag, HSE06 missed the measured gap by 0.35 eV on average, and was usually too narrow."}, "notes": ["Coordinates of k are in the reciprocal axes of the conventional cell."], "structure": {"cell": {"a": 6.976, "c": 7.118}, "sites": [["Ag", "4d", 0, 0.5, 0.25], ["Ca", "2a", 0, 0, 0], ["Ge", "2b", 0, 0, 0.5], ["S", "8i", 0.1832, 0.1832, 0.3193]], "relaxed_in": "r²SCAN", "starting_structure": "a calculated one from the Open Quantum Materials Database"}, "values": {"band_gap_eV": 1.03, "gap_type": "indirect", "valence_top_at": "zone-boundary point k = (0, 0, 1)", "conduction_bottom_at": "Γ", "least_direct_gap_eV": 1.64, "least_direct_gap_at": "zone-boundary point k = (0, 0, 1)", "band_gap_with_spin_orbit_eV": 1.03}, "ground_state": {"method": "r²SCAN", "program": "dft", "energy_above_hull_meV_per_atom": 37, "band_gap_eV": 0.45, "magnetic_order": "none"}, "notes_on_the_results": {"notes": ["Spin–orbit coupling doesn't change the gap in r²SCAN on this structure, and so is taken not to change HSE06's."]}, "run_times": {"this_property": ["HSE06 single point with band energies (8 atoms, 5×5×5 k-mesh, bands at 1 k-point): 19 s on 16 vCPUs (AMD EPYC).", "r²SCAN+SOC single point with band energies (8 atoms, 5×5×5 k-mesh, with a search for the band edges over many further k-points): 17 s on 16 vCPUs (AMD EPYC).", "Together these used 9.6 vCPU-minutes.", "Of these, the runs added for a study of the band edges with spin–orbit coupling (methods run: r²SCAN+SOC) used 4.5 vCPU-minutes.", "A calculation may also rest on runs that weren't added for it."]}}